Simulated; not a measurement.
{"formula": "AuTeI", "space_group": "P2_1/c", "property": "Seebeck coefficient against doping and temperature", "of": {"carriers": "electrons"}, "method": {"name": "Boltzmann equation at a constant relaxation time, on r²SCAN's bands with spin–orbit coupling and without rVV10", "program": "The DFT code and BoltzTraP2 26.3.1", "known_error": "In our tests on 18 doped crystals with gaps under 1 eV in r²SCAN, it missed 76 measured coefficients by 24 μV/K in the median, and nine in ten by under 100."}, "notes": ["BoltzTraP2 interpolated the bands from 402 k-points that symmetry leaves distinct, and misses further points near the edges by about 1 meV.", "Each mass is that of one parabolic band with as many electrons and the same conductivity or Seebeck coefficient. Those are of the electrons alone, and count the undoped crystal's own among them.", "The values without an axis are for grains of all orientations side by side. In so low a symmetry the axes are the conductivity's principal ones, which are found anew at each doping and temperature.", "While one sign of carrier conducts, the coefficient depends on how the relaxation time changes with energy, and not on its length. The second set of values has scattering in proportion to the density of states, which in doped crystals missed measurements by more, nearly always falling short, and sometimes had the wrong sign.", "The highest power factor is sought among the dopings of 10¹⁷ to 10²¹ per cm³ that give the coefficient the carriers' own sign, and leave the Fermi level within 0.5 eV of the gap.", "Doping only moves the Fermi level in the static crystal's bands, which is crude at 10²¹ per cm³. Phonon drag and polarons are left out, and whether the crystal can be so doped or so heated isn't calculated.", "The remaining notes are on the crystal's structure and ground state.", "With spin–orbit coupling a gap in r²SCAN+rVV10 is usually too narrow, so it needn't be nearer the real one than the gap without."], "caution": "Some of these results are doubtful; see the notes after them.", "values": {"net_doping_per_cm3": [1e+18, 1e+19, 1e+20, 1e+21], "seebeck_coefficient_microvolt_per_K": {"300 K": [-613, -416, -230, -71], "600 K": [-697, -505, -308, -121], "900 K": [-221, -494, -347, -154]}, "seebeck_coefficient_with_scattering_by_density_of_states_microvolt_per_K": {"300 K": [-506, -310, -132, -30], "600 K": [-621, -431, -238, -77], "900 K": [-121, -431, -297, -119]}, "seebeck_coefficient_by_axis_microvolt_per_K": {"best conducting": {"300 K": [-594, -397, -214, -70], "600 K": [-692, -497, -301, -119], "900 K": [-410, -515, -343, -152]}, "second": {"300 K": [-636, -439, -247, -69], "600 K": [-701, -510, -313, -122], "900 K": [-119, -484, -351, -157]}, "third": {"300 K": [-653, -455, -261, -82], "600 K": [-709, -521, -323, -127], "900 K": [4, -441, -352, -153]}}, "conductivity_over_relaxation_time_1e18_per_ohm_m_s": {"300 K": [0.035, 0.35, 3.3, 21], "600 K": [0.022, 0.22, 2.1, 16], "900 K": [0.069, 0.17, 1.6, 13]}, "conductivity_over_relaxation_time_by_axis_1e18_per_ohm_m_s": {"best conducting": {"300 K": [0.062, 0.61, 5.5, 32], "600 K": [0.035, 0.35, 3.3, 25], "900 K": [0.087, 0.26, 2.4, 20]}, "second": {"300 K": [0.033, 0.33, 3.3, 24], "600 K": [0.023, 0.23, 2.3, 18], "900 K": [0.083, 0.19, 1.7, 14]}, "third": {"300 K": [0.01, 0.1, 1.0, 8.4], "600 K": [0.0081, 0.08, 0.78, 6.5], "900 K": [0.036, 0.07, 0.6, 5.2]}}, "undoped_seebeck_coefficient_microvolt_per_K": {"600 K": -167, "900 K": -110}, "undoped_seebeck_coefficient_with_scattering_by_density_of_states_microvolt_per_K": {"600 K": -5, "900 K": -14}, "undoped_seebeck_coefficient_by_axis_microvolt_per_K": {"best conducting": {"600 K": 30, "900 K": 8}, "second": {"600 K": -468, "900 K": -336}, "third": {"600 K": 76, "900 K": 108}}, "undoped_conductivity_over_relaxation_time_1e18_per_ohm_m_s": {"600 K": 0.0024, "900 K": 0.065}, "undoped_conductivity_over_relaxation_time_by_axis_1e18_per_ohm_m_s": {"best conducting": {"600 K": 0.0031, "900 K": 0.081}, "second": {"600 K": 0.003, "900 K": 0.077}, "third": {"600 K": 0.0012, "900 K": 0.037}}, "undoped_carriers_of_each_sign_per_cm3": {"600 K": 6.4e+16, "900 K": 2.4e+18}, "fermi_level_above_the_conduction_band_bottom_eV": {"300 K": [-0.11, -0.05, 0.01, 0.1], "600 K": [-0.31, -0.19, -0.06, 0.08], "900 K": [-0.44, -0.34, -0.16, 0.04]}, "conductivity_mass_in_electron_masses": {"300 K": [0.8, 0.81, 0.86, 1.3], "600 K": [1.3, 1.3, 1.3, 1.7], "900 K": [1.8, 1.8, 1.8, 2.2]}, "seebeck_mass_in_electron_masses": {"300 K": [2.5, 2.5, 2.7, 2.4], "600 K": [2.5, 2.5, 2.5, 2.3], "900 K": [2.3, 2.3, 2.3, 2.1]}, "highest_power_factor_over_relaxation_time_1e10_W_per_m_K2_s": {"300 K": 20, "600 K": 29, "900 K": 32}, "doping_at_that_power_factor_per_cm3": {"300 K": 3e+20, "600 K": 4e+20, "900 K": 6e+20}, "seebeck_coefficient_at_that_power_factor_microvolt_per_K": {"300 K": -163, "600 K": -184, "900 K": -192}, "gap_of_these_bands_eV": 0.88}, "structure": {"cell": {"a": 7.282, "b": 7.672, "c": 7.309, "beta": 105.5}, "sites": [["Au", "4e", 0.0312, 0.1372, 0.2663], ["Te", "4e", 0.1764, 0.634, 0.9862], ["I", "4e", 0.3214, 0.0899, 0.1063]], "relaxed_in": "r²SCAN+rVV10", "starting_structure": "a measured one from the Crystallography Open Database"}, "ground_state": {"method": "r²SCAN+rVV10", "program": "dft", "energy_above_hull_meV_per_atom": 0, "magnetic_order": "none"}, "notes_on_the_results": {"notes": ["The undoped crystal's own electrons and holes change the coefficient by 10 μV/K or more up to 10¹⁹ per cm³ at 900 K, and the second set's often at heavier doping and lower temperature too. Those values hang on the gap, and on giving electrons and holes the same relaxation time. r²SCAN usually makes a gap too narrow. HSE06 gives these bands a gap of 1.15 eV.", "The bands have a gap of 0.88 eV, against a gap of 1.07 eV without spin–orbit coupling.", "Within 0.3 eV of their bottom, the conduction bands have minima at a point near k = (0, 0.4, 0) (2 valleys), at a point near k = (0.52, 0.12, −0.3) (2 valleys, 0.04 eV higher), at a point near k = (0.32, 0, −0.57) (2 valleys, 0.05 eV higher) and at a point near k = (0.42, 0, −0.58) (2 valleys, 0.19 eV higher). Here k is in the reciprocal axes of the conventional cell. Valleys with a barrier of under 15 meV between them count as one.", "The undoped values hang on the gap, and the coefficient above all on the assumption that electrons and holes have the same relaxation time. At 600 K they hold only for a perfect crystal, since a real one's defects can outnumber so few carriers. At 300 K the gap is too wide for the sums to give them.", "The remaining notes are on the crystal's structure and ground state.", "In our tests on compounds of Rh, Ir, Pd, Pt or Au with oxygen or a halogen, so narrow a gap in r²SCAN+rVV10 was typically 45 to 65% narrower than HSE06's, which may itself be too wide."]}, "run_times": {"this_property": ["r²SCAN single point (12 atoms, 30 k-points): 7 s on 4 vCPUs (AMD EPYC).", "r²SCAN single point (12 atoms, 5×5×5 k-mesh): 15 s on 16 vCPUs (Intel Xeon).", "r²SCAN single point with band energies, 3 runs (12 atoms, 30 k-points): from 13 s (bands at 74 k-points) to 17 s (bands at 79 k-points) on 16 vCPUs, summing to 46 s.", "r²SCAN+SOC single point with band energies, 4 runs (12 atoms, 30 k-points): from 20 s (bands at 39 k-points) to 2.9 min (bands at 170 k-points) on 16 vCPUs, summing to 6.4 min.", "BoltzTraP2, band interpolation and Boltzmann transport (12 atoms, 12 bands, 402 irreducible k-points): 25 s on 4 vCPUs (AMD EPYC).", "BoltzTraP2, band interpolation and search for valleys (12 atoms, 12 bands, 402 irreducible k-points): 17 s on 4 vCPUs (AMD EPYC).", "Together these used 2.0 vCPU-hours."]}}